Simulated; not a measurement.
{"formula": "C6H6NNaO3S", "space_group": "P2_1/c", "property": "point defect", "of": {"defect": "O vacancy", "site": ["O", "4e", 0.1391, 0.7015, 0.043]}, "method": {"name": "DD-RSH-CAM supercell at one k-point, with the atoms held where r²SCAN+rVV10 left them after a search in PBEsol, and corrected for its size", "program": "VASP 6.6.1, with our DFT code for the band gap and the permittivities, and pydefect 0.10.1 for the correction", "known_error": "Seven anion vacancies' levels were 0.2 eV from measured ones on average."}, "notes": ["Charges from +2 to −2 were calculated, in a supercell of 144 atoms whose images lie 9.8 Å apart. There, at one mean-value k-point, away from Γ, VASP relaxed nine defect structures with PBEsol, and then, with r²SCAN+rVV10, the best at each charge that the defect held. A relaxation stops, often at its first step in the second functional, once it is predicted to gain under 4 meV more in the first or 8 meV in the second, and that gain is counted. One that runs out of steps may have up to 50 meV left. The size correction (after Kumagai and Oba) uses a static permittivity of 3.8 to 4.6 by axis. Of three sites it is on the one that is lowest at a charge of 0, by 0.07 and 0.24 eV in PBEsol. Its other charges were started only there, and on another site its levels may differ.", "In our tests on nine oxides of Zn, Cd or main-group metals, DD-RSH-CAM's gap was always wider than the measured one, by 0.7 eV on average. So this gap may be too wide, and levels may lie nearer one edge or both than is given.", "The remaining notes are on the crystal's structure and ground state.", "The gap in r²SCAN+rVV10 is typically 20 to 30% too narrow, by our tests."], "caution": "Some of these results are doubtful; see the notes after them.", "structure": {"cell": {"a": 13.812, "b": 4.894, "c": 11.263, "beta": 98.41}, "sites": [["Na", "4e", 0.054, 0.0163, 0.134], ["C", "4e", 0.2431, 0.4999, 0.8924], ["C", "4e", 0.2557, 0.1759, 0.2969], ["C", "4e", 0.3188, 0.6688, 0.9445], ["C", "4e", 0.3456, 0.1692, 0.2533], ["C", "4e", 0.4081, 0.6682, 0.9017], ["C", "4e", 0.4204, 0.5002, 0.8051], ["O", "4e", 0.0653, 0.6667, 0.8329], ["O", "4e", 0.0888, 0.242, 0.4555], ["O", "4e", 0.1391, 0.7015, 0.043], ["N", "4e", 0.1799, 0.1629, 0.7434], ["H", "4e", 0.1373, 0.0795, 0.7999], ["H", "4e", 0.1965, 0.0245, 0.6826], ["H", "4e", 0.3061, 0.6973, 0.5174], ["H", "4e", 0.3556, 0.1982, 0.6787], ["H", "4e", 0.4673, 0.7027, 0.443], ["H", "4e", 0.4896, 0.4985, 0.7703], ["S", "4e", 0.1257, 0.5327, 0.9353]], "relaxed_in": "r²SCAN+rVV10", "starting_structure": "a measured one from the Crystallography Open Database"}, "values": {"host_band_gap_eV": 5.96, "stable_charges": [0], "transition_levels": []}, "ground_state": {"method": "r²SCAN+rVV10", "program": "our DFT code", "energy_above_hull_meV_per_atom": 165, "magnetic_order": "none"}, "notes_on_the_results": {"notes": ["VASP then ran DD-RSH-CAM on one of the defect's structures and on the perfect cell, with the atoms held. Those are the states that were stable in r²SCAN or might become so, and the hybrid hasn't tested any other charge. The valence-band top is the perfect cell's highest level, moved by r²SCAN's step from its k-point to the true top, and the gap of 6.0 eV is DD-RSH-CAM's by our DFT code. DD-RSH-CAM's share of exact exchange falls from 100% at short range to 38% at long range, which is the inverse of the crystal's electronic permittivity, and is half way between at 0.4 Å.", "The defect is neutral at every Fermi level, with no level found in the gap. No positive state was found to be stable in the gap. No negative state was found to be stable in the gap.", "Counting from the valence-band top, the study from r²SCAN+rVV10's energies, in HSE06's gap of 4.1 eV, has no level in the gap.", "At a charge of 0, its nearest S (at first 1.46 Å away) moves about 0.15 Å inwards.", "At a charge of 0, DD-RSH-CAM leaves a force of 3.2 eV/Å, net of any in the perfect cell, on an atom, so that state might gain up to some tenths of an eV by relaxing.", "The remaining notes are on the crystal's structure and ground state.", "Its volume ends 5% smaller than in the measured structure from which it began. The calculation leaves out thermal and zero-point expansion."]}, "run_times": {"this_property": ["Our DFT code, r²SCAN DFPT permittivity and Born charges with their ground state (72 atoms, 12 k-points, further k-points of its own for the field's response): 42 s on 16 vCPUs (AMD EPYC).", "Our DFT code, RPA@r²SCAN dielectric matrix at one q-point with its ground state (72 atoms, 2 k-points, 3,142 empty bands, 100 eV screening cutoff): 6.9 min on 16 vCPUs (AMD EPYC).", "Our DFT code, DD-RSH-CAM single point (72 atoms, 8 k-points): 2.7 min on 32 vCPUs (Intel Xeon).", "Our DFT code, DD-RSH-CAM's screened stand-in single point with band energies (72 atoms, 8 k-points, bands at 5 k-points): 6.0 min on 32 vCPUs (Intel Xeon).", "Our DFT code, r²SCAN single point, 2 runs (72 atoms): 10 s (12 k-points) and 28 s (60 k-points) on 16 vCPUs (AMD EPYC).", "Our DFT code, r²SCAN single point with band energies, 3 runs (72 atoms): from 16 s (30 k-points, bands at 4 k-points) to 30 s (12 k-points, bands at 36 k-points) on 16 vCPUs (AMD EPYC), summing to 76 s.", "Our DFT code, HSE06 single point with band energies (72 atoms, 8 k-points, bands at 5 k-points): 3.6 min on 32 vCPUs (AMD EPYC).", "Our DFT code, r²SCAN DFPT Γ-point phonons, permittivity and Born charges with their ground state (72 atoms, 12 k-points, further k-points of its own for the field's response): 4.0 min on 16 vCPUs (AMD EPYC).", "pydefect, finite-size charge corrections, 6 runs: 3 to 4 s each on 4 vCPUs (AMD EPYC), summing to 20 s.", "Its runs, timed or not, include those on the perfect crystal, and the semilocal search for the defect's structures."]}}